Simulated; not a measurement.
{"formula": "Sr2ScSbO6", "space_group": "I4/m", "property": "relaxed structure and formation energy", "method": {"name": "r²SCAN", "program": "dft", "known_error": "On oxides and halides in our tests, it missed measured formation enthalpies by 0.07 eV per atom and volumes by 1% on average. Its competing phases and elements may have used any of our builds. Put on one zero, their energies agreed within 0.13 meV per atom in nine of ten, but about one magnetic run in fifty ended in another state."}, "notes": ["A learned potential took the relaxation's first steps, and DFT finished it. No distortion of lower symmetry was looked for, except any that an order of spins or orbitals brings, so the crystal may be unstable against one.", "The values with spin–orbit coupling rest on a further run, with no atom moved. All the others leave it out.", "The hull is built from a list of measured and predicted phases of these elements, in the same method. Most of those were relaxed by a learned potential and then loosely by DFT, which in a few left the potential's cell as it was.", "In our tests the cohesive energies of 22 transition metals missed by 0.4 eV per atom on average, and a compound carries its elements' errors in proportion.", "A label such as O1 counts that element's sites, in the structure's order.", "The gap in r²SCAN is typically 20 to 30% too narrow, by our tests."], "structure": {"cell": {"a": 5.662, "c": 8.126}, "sites": [["Sr", "4d", 0, 0.5, 0.25], ["Sc", "2a", 0, 0, 0], ["Sb", "2b", 0, 0, 0.5], ["O", "4e", 0, 0, 0.2562], ["O", "8h", 0.2138, 0.2997, 0]], "relaxed_in": "r²SCAN", "before_relaxation": {"source": "a calculated one from the Open Quantum Materials Database", "space_group": "I4/m", "cell": {"a": 5.677, "c": 8.136}, "sites": [["Sr", "4d", 0, 0.5, 0.25], ["Sc", "2a", 0, 0, 0], ["Sb", "2b", 0, 0, 0.5], ["O", "4e", 0, 0, 0.2548], ["O", "8h", 0.2106, 0.3017, 0]]}}, "values": {"formation_energy_eV_per_atom": -2.963, "energy_above_hull_meV_per_atom": 0, "cohesive_energy_eV_per_atom": 5.68, "band_gap_eV": 4.49, "gap_is_direct": true, "least_direct_gap_eV": 4.49, "density_g_per_cm3": 5.58, "volume_Å3_per_atom": 13.03, "magnetic_order": "none", "formation_energy_with_spin_orbit_eV_per_atom": -2.959, "band_gap_with_spin_orbit_eV": 4.49, "least_direct_gap_with_spin_orbit_eV": 4.49, "dimensions_of_bonding": 3, "is_polar": false, "nearest_neighbours_Å": {"Sb–O": 1.98, "Sc–O": 2.08, "Sr–O": 2.62}, "neighbours": {"Sr": "12 O (4 at 2.62, 4 at 2.83 and 4 at 3.10 Å) [distorted SrO₁₂ cuboctahedron]", "Sc": "6 O at 2.08 Å [ScO₆ octahedron]", "Sb": "6 O at 1.98 Å [SbO₆ octahedron]", "O1": "1 Sb at 1.98 Å, 1 Sc at 2.08 Å (Sb–O–Sc 180°) and 4 Sr at 2.83 Å", "O2": "1 Sb at 1.98 Å, 1 Sc at 2.08 Å (Sb–O–Sc 160°) and 4 Sr (2 at 2.62 and 2 at 3.10 Å)"}, "shortest_distances_of_other_pairs_Å": {"Sr–Sc": 3.48, "Sr–Sb": 3.48}, "lowest_mixture_of_other_formulas": [{"formula": "Sr2Sb2O7", "space_group": "Imma", "share_of_atoms": 0.412, "formation_energy_eV_per_atom": -2.335, "structure_is_from": "the Materials Project"}, {"formula": "SrSc2O4", "space_group": "Pnma", "share_of_atoms": 0.35, "formation_energy_eV_per_atom": -3.647, "structure_is_from": "the Materials Project"}, {"formula": "Sr6Sb2O11", "space_group": "P1", "share_of_atoms": 0.237, "formation_energy_eV_per_atom": -2.655, "structure_is_by_analogy": true}], "energy_above_that_mixture_meV_per_atom": -93}, "measured": ["Measured on Sr2ScSbO6 (tetragonal): density 5.49 g/cm³."], "notes_on_the_results": {"notes": ["Through its 12 O, Sr shares faces with 6 Sr, 4 Sc and 4 Sb, and corners with 12 Sr. Through its 6 O, Sc shares faces with 8 Sr, and corners with 6 Sb. Through its 6 O, Sb shares faces with 8 Sr, and corners with 6 Sc.", "The formation energy is relative to fcc Sr (ferromagnetic in r²SCAN, unlike the real metal; the moments lower that metal by about 8 meV per Sr atom), hcp Sc (ferromagnetic in r²SCAN, unlike the real metal; the moments lower that metal by about 40 meV per Sc atom), rhombohedral Sb and O₂ molecules.", "Another structure of this formula, one from the Materials Project in space group P2_1/c, lies 2 meV per atom below the crystal, which counts as a tie, and has nearly the same volume.", "No moments survive from a start with parallel spins.", "The band gap is direct, at the zone-boundary point k = (0.5, 0.5, 0). The valence bands are as high at a point near k = (0.2, 0.2, 0), to within 0.01 eV. Here k is in the reciprocal axes of the conventional cell."]}, "run_times": {"relaxation_and_ground_state": ["The learned potential PET-MAD, first guess at the structure, which DFT may not use (10 atoms): 19 s on 4 vCPUs (AMD EPYC).", "r²SCAN single point, 3 runs (10 atoms): from 7 s (4×4×4 k-mesh) to 13 s (300 k-points) on 4 vCPUs (AMD EPYC), summing to 28 s.", "r²SCAN relaxation (10 atoms, 4×4×4 k-mesh, 5 steps): 11 s on 4 vCPUs (AMD EPYC).", "r²SCAN single point with band energies, 2 runs (10 atoms, 4×4×4 k-mesh): 11 s (bands at 38 k-points) and 13 s (bands at 80 k-points) on 4 vCPUs (AMD EPYC).", "r²SCAN+SOC single point with band energies (10 atoms, 4×4×4 k-mesh, bands at 8 k-points): 12 s on 4 vCPUs (AMD EPYC).", "Together these used 6.3 vCPU-minutes."]}}